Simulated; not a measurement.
{"formula": "BaWO4", "space_group": "I4_1/a", "property": "point defect", "of": {"defect": "Cl on O's site"}, "method": {"name": "r²SCAN supercell at one k-point, searched from several starting structures in PBEsol, relaxed in VASP, given its energies by single points in our DFT code, corrected for its size, and set against HSE06's band edges", "program": "VASP 6.6.1 for the supercells' structures, with our DFT code for their energies, our DFT code for the band edges and the permittivity, and pydefect 0.10.1 for the correction", "known_error": "Twenty donors' levels were 0.15 eV from measured ones on average, but the seven deeper than 0.1 eV were 0.4 off and the worst 1.4; formation energies were 0.5 eV off for Schottky and Frenkel pairs, nearly all in halides, and a like calculation of neutral oxygen vacancies was 0.8 eV off. All those tests but the oxygen vacancies' had VASP's energies for the supercells, and not our DFT code's. The cells weren't relaxed again in our DFT code, which would usually change the energies only slightly. A capture's relaxation and emission peak are more sensitive to that."}, "notes": ["Charges from +1 to −1 were calculated, in a supercell of 60 atoms whose images lie 10.9 Å apart. There, at one mean-value k-point, away from Γ, VASP relaxed nine defect structures with PBEsol, and then, with r²SCAN, the best at each charge that the defect held. A relaxation stops, often at its first step in the second functional, once it is predicted to gain under 4 meV more in the first or 8 meV in the second, and that gain is counted. One that runs out of steps may have up to 50 meV left. The size correction (after Kumagai and Oba) uses a static permittivity of 7.6 to 9.2 by axis. Of two sites it is on the one that is lowest at a charge of +1, by 0.00 eV in PBEsol. Its other charges were started only there, and on another site its levels may differ.", "The remaining notes are on the crystal's structure and ground state.", "In a wide-gap oxide of Ti, V, Nb, Ta, Mo or W, the gap in r²SCAN is typically 0 to 15% below the measured edge of absorption, by our tests."], "caution": "Some of these results are doubtful; see the notes after them.", "values": {"host_band_gap_eV": 6.32, "stable_charges": [1, 0, -1], "transition_levels": [{"charges": "+1/0", "above_valence_band_eV": 4.09, "below_conduction_band_eV": 2.23}, {"charges": "0/-1", "above_valence_band_eV": 5.42, "below_conduction_band_eV": 0.9}], "formation_energy_with_fermi_level_at_valence_band_top_eV": {"+1": -2.02, "0": 2.07, "-1": 7.5}, "formation_energy_with_fermi_level_in_mid_gap_eV": 1.14, "growth_for_these_energies": {"favours_the_defect": "most", "chemical_potentials_from_elements_at_0_K_eV": {"Cl": -2.11, "O": -3.15}, "in_equilibrium_with": ["elemental W", "solid BaCl₂ from the Materials Project", "solid BaW₃O₉ from Alexandria"]}, "unpaired_electrons": {"+1": 0, "0": 1, "-1": 0}, "capture_of_a_carrier": {"charge_before": 0, "captures": "hole", "zero_phonon_line_eV": 4.09, "relaxation_energy_eV": 1.16, "mean_phonon_energy_meV": 62, "huang_rhys_factor": 18.8, "classical_barrier_to_nonradiative_capture_eV": 1.85, "emission_peak_if_radiative_eV": 2.93, "emission_width_at_300_K_eV": 0.69}}, "structure": {"origin_choice": 2, "cell": {"a": 5.644, "c": 12.683}, "sites": [["Ba", "4a", 0, 0.25, 0.125], ["W", "4b", 0, 0.25, 0.625], ["O", "16f", 0.125, 0.0197, 0.7036]], "relaxed_in": "r²SCAN", "starting_structure": "a calculated one from the Materials Project"}, "ground_state": {"method": "r²SCAN", "program": "our DFT code", "energy_above_hull_meV_per_atom": 0, "magnetic_order": "none"}, "notes_on_the_results": {"notes": ["Aligned by the mean electrostatic potential, HSE06's valence-band top lies 0.71 eV below r²SCAN's, and its conduction-band bottom 0.42 eV above r²SCAN's, whose gap is 5.19 eV with the supercell's settings. These values leave out spin–orbit coupling, which narrows the ground state's gap by 0.05 eV. Unless it is said below, a deep level stays put while those edges move, so its depth changes by that edge's shift.", "The formation energies and levels are from single points in our DFT code with r²SCAN, at the same k-point, on the structures that VASP relaxed: the perfect cell's and the defect's at charges of +1, 0 and −1. The elements' energies are our DFT code's too, as the chemical potentials are. The structures, the spins, the orbitals that decide which states count and the relaxation that follows a capture are VASP's. So are r²SCAN's own gap and band edges above, and the energy by which the perfect crystal traps a carrier, which therefore compares only roughly with the energies here.", "At a charge of +1, it has 1 W at 2.36 Å and 2 Ba at 3.09 Å, where O had 1 W at 1.78 Å and 2 Ba at 2.75 to 2.79 Å, and lies 0.3 Å off the site, and one W atom has moved 0.8 Å away from the defect's site. At a charge of 0, with one unpaired electron and 85% of the atoms' spin on one W, it has 1 W at 2.44 Å and 2 Ba at 3.07 to 3.12 Å, where O had 1 W at 1.78 Å and 2 Ba at 2.75 to 2.79 Å, and lies 0.3 Å off the site, and one W atom has moved 1.0 Å away from the defect's site. At a charge of −1, it has 1 W at 2.54 Å, 2 O at 2.97 to 3.00 Å and 2 Ba at 3.06 Å, where O had 1 W at 1.78 Å, 2 Ba at 2.75 to 2.79 Å and 2 O at 2.89 to 2.96 Å, and lies 0.3 Å off the site, and one W atom has moved 1.0 Å away from the defect's site.", "At a charge of 0 the defect can capture a hole from the valence-band top, which frees 4.09 eV. The atoms then move, by 4.7 amu^½ Å in mass-weighted distance, and give 1.16 eV to phonons, so the emission peaks at 2.93 eV. Of that relaxation, 0.31 eV is the correction for the cell's size, mostly for the ions' polarisation beyond it. The motion and its forces are only those within the cell. By the forces that set off that motion, the phonons' mean energy is 62 meV, and so the Huang–Rhys factor is 19. That makes the band 0.63 eV wide at half its height in the cold, and 0.69 eV at 300 K. The two states' parabolas cross 1.8 eV up, which is the classical barrier to capture without light. Any error in HSE06's gap passes into these energies. Stiff modes rule the phonons' mean energy, so the Huang–Rhys factor is a lower bound. The hole is taken from its band's edge, though by this method it first traps itself in this crystal, by 0.66 eV, which would lower the zero-phonon line by as much. In our tests in GaN, this method's emission peaks were 0.15 to 0.9 eV too low.", "Cl₂ and O₂ are taken as no richer than at 1000 K and 1 bar, and all else is at 0 K. With the Fermi level less than 2.02 eV above the valence-band top its energy is below zero, so it would form until it had pushed the Fermi level back.", "By this method, the last electron at a charge of −1 is bound hardly more deeply, if at all, than one that traps itself in the perfect crystal, which gains 1.01 eV with its self-interaction avoided. So it may belong or pass to the host, and that charge may not be stable. Only the nearest neighbours are listed, so longer bonds may be left out. In such a compound of W, HSE06's gap may be too wide as well as too narrow, and the levels' depths err with it. The edges' error also passes into the formation energies of charged states, and of those with a shallow or localised carrier.", "The remaining notes are on the crystal's structure and ground state.", "The crystal's relaxation began in space group C2/c with 12 atoms in the primitive cell, and ended within 0.03 Å of the higher symmetry of space group I4_1/a."]}, "run_times": {"this_property": ["Our DFT code, r²SCAN single point, 6 runs: from 8 s (12 atoms, 45 k-points) to 76 s (60 atoms, 1 k-point, spin-polarised) on 4 vCPUs, summing to 3.9 min.", "Our DFT code, HSE06 single point with band energies (12 atoms, 32 k-points, bands at 6 k-points): 72 s on 16 vCPUs (AMD EPYC).", "Our DFT code, r²SCAN single point with band energies (12 atoms, 112 k-points, bands at 4 k-points): 10 s on 4 vCPUs (AMD EPYC).", "Our DFT code, r²SCAN DFPT Γ-point phonons, permittivity and Born charges with their ground state (12 atoms, 45 k-points, further k-points of its own for the field's response): 12 s on 16 vCPUs (AMD EPYC).", "pydefect, finite-size charge corrections, 10 runs: 2 to 3 s each on 4 vCPUs (AMD EPYC), summing to 26 s.", "Its runs, timed or not, include those on the perfect crystal, and any on an element, but not those behind its hull of competing phases."]}}